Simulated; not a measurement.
{"formula": "NdOCl", "space_group": "P4/nmm", "property": "band gap under pressure", "method": {"name": "r²SCAN, from cells of slightly less and more volume with the shape and atoms relaxed, at 0 K", "program": "our DFT code", "known_error": "In our tests of r²SCAN on nine mostly stiff crystals without moments, the gap's dE/d ln V was on average 1.0 eV from the measured one and its dE/dP 7 meV per GPa, though a soft crystal's error per GPa can be many times that; none of those tests used our PAW files with 4f in the core."}, "notes": ["With 4f held in the core, the band edges are those of the other electrons, and the real crystal may have a 4f level between them.", "The remaining notes are on the crystal's structure and ground state.", "Nd is calculated as trivalent, with its 4f electrons held in the core, so their moment and levels are left out. Its PAW file is pslibrary's, regenerated with an added f projector that was set by agreement with VASP.", "The gap in r²SCAN is usually too narrow, but the 4f levels that are left out, above all Pr's and Tb's, can really lie inside a wide gap, and make the real one narrower still."], "values": {"gap_slope_with_pressure_meV_per_GPa": -50.1, "gap_slope_with_log_volume_eV": 4.13, "least_direct_gap_slope_with_log_volume_eV": 3.96, "hydrostatic_bulk_modulus_GPa": 82.5}, "structure": {"origin_choice": 2, "cell": {"a": 4.051, "c": 6.805}, "sites": [["Nd", "2c", 0.25, 0.25, 0.1739], ["O", "2a", 0.75, 0.25, 0], ["Cl", "2c", 0.25, 0.25, 0.6284]], "relaxed_in": "r²SCAN", "starting_structure": "a measured one from the Crystallography Open Database"}, "ground_state": {"method": "r²SCAN", "program": "our DFT code", "energy_above_hull_meV_per_atom": 0, "band_gap_eV": 5.19, "magnetic_order_without_4f_moments": "none"}, "notes_on_the_results": {"notes": ["With 2% less and more volume (steps of 0.02 in ln V), and the shape and atoms relaxed, the pressure changes by +1.75 and −1.55 GPa, which is a bulk modulus of 82.5 GPa. Each 1% of volume changes a by 0.25% and c by 0.50%.", "The r²SCAN gap changes by −83 meV when squeezed and by +82 meV when stretched, so dE/d ln V is 4.13 eV and dE/dP is −50.1 meV per GPa.", "The least direct gap changes by −79 meV when squeezed and by +79 meV when stretched, so its dE/d ln V is 3.96 eV and its dE/dP is −48.0 meV per GPa."]}, "run_times": {"this_property": ["Our DFT code, r²SCAN relaxation in a fixed cell, 7 runs (6 atoms, 384 k-points): from 10 s (2 steps) to 31 s (4 steps) on 4 vCPUs (AMD EPYC), summing to 1.9 min.", "Our DFT code, r²SCAN single point with band energies, 3 runs (6 atoms): from 7 s to 11 s (both of those: 96 k-points, bands at 44 k-points) on 4 vCPUs (AMD EPYC), summing to 25 s.", "Together these used 9.1 vCPU-minutes."]}}